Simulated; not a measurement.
{"formula": "SrCr(AsO4)2", "space_group": "C2/m", "property": "relaxed structure and formation energy", "method": {"name": "r²SCAN+U (U = 1 eV on Cr)", "program": "dft", "known_error": "On oxides and halides with a U in our tests, it missed measured formation enthalpies by 0.03 eV per atom and volumes by 1% on average. Its competing phases and elements may have used any of our builds. Put on one zero, their energies agreed within 0.13 meV per atom in nine of ten, but about one magnetic run in fifty ended in another state."}, "notes": ["The hull is built from a list of measured and predicted phases of these elements, in the same method. Most of those were relaxed by a learned potential and then loosely by DFT, which in a few left the potential's cell as it was.", "The energies of the metals with a U, and of O₂, F₂ and Cl₂, each have a shift that is fitted to measured formation enthalpies.", "A label such as O1 counts that element's sites, in the structure's order.", "The formation energy is relative to fcc Sr (ferromagnetic in r²SCAN, unlike the real metal; the moments lower that metal by about 8 meV per Sr atom), Cr's fitted energy, black As (not its usual form) and O₂'s fitted energy.", "Our list of phases has no other structure of this formula, so none was compared.", "Its gap is called direct or indirect in the zone of the magnetic cell, which is twice as large as the crystal's primitive cell and folds its bands.", "r²SCAN+U can choose the wrong magnetic order, or give one to a crystal that really has none."], "caution": "Some of these results are doubtful; see the notes after them.", "structure": {"cell": {"a": 7.956, "b": 5.403, "c": 7.424, "beta": 94.3}, "sites": [["Sr", "2a", 0, 0, 0], ["Cr", "2c", 0, 0, 0.5], ["As", "4i", 0.3734, 0, 0.7107], ["O", "4i", 0.2313, 0, 0.5265], ["O", "4i", 0.3058, 0, 0.9159], ["O", "8j", 0.0057, 0.2426, 0.307]], "relaxed_in": "r²SCAN+U (U = 1 eV on Cr)", "before_relaxation": {"source": "a calculated one from the Alexandria database", "space_group": "C2/m", "cell": {"a": 8.14, "b": 5.492, "c": 7.541, "beta": 93.45}, "sites": [["Sr", "2a", 0, 0, 0], ["Cr", "2c", 0, 0, 0.5], ["As", "4i", 0.3695, 0, 0.711], ["O", "4i", 0.2302, 0, 0.5265], ["O", "4i", 0.3012, 0, 0.9174], ["O", "8j", 0.0095, 0.2418, 0.3058]]}}, "values": {"formation_energy_eV_per_atom": -1.995, "energy_above_hull_meV_per_atom": 50, "band_gap_eV": 0.72, "gap_is_direct": false, "least_direct_gap_eV": 0.76, "density_g_per_cm3": 4.36, "volume_Å3_per_atom": 13.26, "magnetic_order": "antiferromagnetic", "kind_of_order_is_decided_in_this_method": true, "net_moment_μB_per_formula_unit": 0.0, "dimensions_of_bonding": 3, "is_polar": false, "nearest_neighbours_Å": {"As–O": 1.65, "Cr–O": 1.84, "Sr–O": 2.56}, "neighbours": {"Sr": "10 O (2 at 2.56, 4 at 2.63 and 4 at 3.15 Å)", "Cr": "6 O (2 at 1.84 and 4 at 1.95 Å) [CrO₆ octahedron, angles 85 to 95°]", "As": "4 O (1 at 1.65, 2 at 1.70 and 1 at 1.71 Å) [AsO₄ tetrahedron, angles 106 to 120°]", "O1": "1 As at 1.71 Å and 1 Cr at 1.84 Å (As–O–Cr 133°)", "O2": "1 As at 1.65 Å and 3 Sr (1 at 2.56 and 2 at 3.15 Å)", "O3": "1 As at 1.70 Å, 1 Cr at 1.95 Å (As–O–Cr 131°) and 1 Sr at 2.63 Å"}, "shortest_distances_of_other_pairs_Å": {"Sr–Cr": 3.71}, "lowest_mixture_of_other_formulas": [{"formula": "SrAs2O6", "space_group": "P6_3/mcm", "share_of_atoms": 0.6, "formation_energy_eV_per_atom": -2.033, "structure_is_from": "the Materials Project"}, {"formula": "Cr2AsO6", "space_group": "P2_1", "share_of_atoms": 0.3, "formation_energy_eV_per_atom": -1.924, "structure_is_from": "our own calculations"}, {"formula": "SrCrO4", "space_group": "P2_1/c", "share_of_atoms": 0.1, "formation_energy_eV_per_atom": -2.479, "structure_is_from": "the Materials Project"}], "energy_above_that_mixture_meV_per_atom": 50}, "notes_on_the_results": {"notes": ["A learned potential took the relaxation's first steps, and DFT finished it. Its relaxation looked for no distortion of lower symmetry, except any that an order of spins or orbitals brings. A separate calculation of its harmonic phonons, in the same method, gave an imaginary mode. That may mean that the crystal would distort at 0 K, but in a metal or a magnet it can also be only an error of that calculation. These values are for the structure as given.", "Through its 10 O, Sr shares edges with 6 Sr, 2 Cr and 4 As, and corners with 2 As. Through its 6 O, Cr shares edges with 2 Sr, and corners with 6 As. Through its 4 O, As shares edges with 2 Sr, and corners with 1 Sr and 3 Cr.", "The relaxed crystal is itself among the listed phases, one from Alexandria.", "Occupations of the d shells' natural orbitals, out of 1 for each spin, with U = 1 eV on Cr: Cr, majority 0.97, 0.96, 0.41, 0.39, 0.35 and minority 0.32, 0.29, 0.19, 0.14, 0.11.", "The electrons with a U may settle in several states, and this is the lowest that a search found in this cell.", "In our tests on oxides of tetravalent or pentavalent Cr, so narrow a gap in r²SCAN with a U was typically a quarter of HSE06's. So it may be several times too narrow, though the only one that we could set against measurement was too wide."]}, "run_times": {"relaxation_and_ground_state": ["The learned potential PET-OMat, first guess at the structure, which DFT may not use (12 atoms): 12 s on 4 vCPUs (AMD EPYC).", "r²SCAN+U single point, 11 runs: from 7 s (12 atoms, 75 k-points, light settings) to 27 s (24 atoms, 16 k-points, spin-polarised, light settings) on 4 vCPUs (AMD EPYC), summing to 3.0 min.", "r²SCAN+U single point, 8 runs (spin-polarised): from 7 s (24 atoms, 48 k-points, light settings) to 33 s (24 atoms, 128 k-points) on 16 vCPUs (AMD EPYC), summing to 2.1 min.", "r²SCAN+U search for the lowest filling of the orbitals, 2 runs (spin-polarised, light settings): 18 s (24 atoms, 12 k-points) and 29 s (12 atoms, 18 k-points) on 4 vCPUs (AMD EPYC).", "r²SCAN+U relaxation (12 atoms, 128 k-points, spin-polarised, 7 steps): 19 s on 16 vCPUs (AMD EPYC).", "r²SCAN+U single point with band energies, 2 runs (24 atoms, 128 k-points, spin-polarised): 35 s (bands at 14 k-points) and 69 s (bands at 232 k-points) on 16 vCPUs (AMD EPYC).", "Together these used 82 vCPU-minutes."]}}